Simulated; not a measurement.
{"formula": "(NH4)2SnCl6", "space_group": "Fm-3m", "property": "Bader charges", "method": {"name": "r²SCAN+rVV10, with Bader's analysis of the density", "program": "our DFT code", "known_error": "In our tests on over 100 crystals, our DFT code's and VASP's mean charges of an element differed by 0.01 e in the median, and by about 0.3 e at most, in perchlorates, where our DFT code's match a calculation with all the electrons."}, "notes": ["A Bader charge is not an oxidation state: in a salt it's usually smaller, and in an alloy it also counts how the atoms share the space.", "Our own script averages the atoms' charges, and gives any maximum of the density on a bond between two like atoms of a non-metal or metalloid to those atoms.", "The values leave out spin–orbit coupling.", "The remaining notes are on the crystal's structure and ground state.", "In a crystal of molecules, the gap in r²SCAN+rVV10 was typically 35 to 45% narrower than by G₀W₀ in our tests."], "caution": "The crystal's structure or ground state is in some doubt; see the notes after the results.", "values": {"mean_charges_e": {"N": -1.13, "H": 0.5, "Sn": 2.14, "Cl": -0.64}, "mean_basin_volumes_Å3": {"N": 15.2, "H": 2.9, "Sn": 12.2, "Cl": 29.7}}, "structure": {"cell": {"a": 9.921}, "sites": [["N", "8c", 0.25, 0.25, 0.25], ["H", "32f", 0.3097, 0.3097, 0.3097], ["Sn", "4a", 0, 0, 0], ["Cl", "24e", 0.2462, 0, 0]], "relaxed_in": "r²SCAN+rVV10", "starting_structure": "a measured one from the Crystallography Open Database"}, "ground_state": {"method": "r²SCAN+rVV10", "program": "our DFT code", "energy_above_hull_meV_per_atom": 0, "magnetic_order": "none"}, "notes_on_the_results": {"notes": ["The remaining notes are on the crystal's structure and ground state.", "Learned potentials relaxed some other structures of this formula and put them higher, and DFT didn't calculate them, so one may still be lower."]}, "run_times": {"this_property": ["Our DFT code, r²SCAN+rVV10 single point with Bader charges (17 atoms, 6×6×6 k-mesh): 19 s on 4 vCPUs (AMD EPYC)."]}}